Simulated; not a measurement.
{"formula": "Ba2YWO6", "space_group": "C2/m", "property": "magnetic ordering temperature, exchange couplings and magnons", "method": {"name": "r²SCAN+U (U = 3 eV on W) fit to collinear orders' energies, with a classical Monte Carlo", "program": "The DFT code and UppASD 6.0.2", "known_error": "On oxides and fluorides with a U it was mostly too low, and came within a quarter of the measured ordering temperature for 7 of 9 in our first test but only 1 of 11 in a second, where it gave 0.1 to 2 times the measured one, and it was far too high for a ferromagnetic iodide."}, "notes": ["These values belong to the calculated collinear order, which may well not be the real one, and another order would have others.", "The couplings are from the energies of collinear orders, with the relaxed crystal held. 17 runs were made, in cells of up to 40 atoms. The k-meshes have 16 to 36 points.", "The model leaves out anisotropy, which can hold a collinear order against a small gain.", "The Curie–Weiss temperature is much rougher than an ordering temperature, and can have the wrong sign where couplings compete.", "A coupling's neighbours are the number of such pairs that an atom of its first site has, on average.", "With the same couplings, quantum spins S would have mean-field and Curie–Weiss temperatures (S + 1)/S times as large as these classical ones.", "With a U the couplings and magnons may still be too strong. Classical spins order too low, which can hide that in the temperature.", "The values leave out spin–orbit coupling.", "The remaining notes are on the crystal's structure and ground state.", "The gap in r²SCAN+U may be too narrow, but a U on Mo or W can also open a gap in a crystal that is really a metal.", "The magnetic orders were compared without spin–orbit coupling, which is strong on W, and can change which is lowest.", "r²SCAN+U can choose the wrong magnetic order, or give one to a crystal that really has none.", "A U can give moments to a compound with one d electron that really has none, as it does the metal SrVO₃, and VO₂, whose ions really pair."], "caution": "Some of these results are doubtful; see the notes after them.", "structure": {"cell": {"a": 8.467, "b": 8.5, "c": 5.923, "beta": 135.49}, "sites": [["Ba", "4g", 0, 0.2512, 0], ["Y", "2c", 0, 0, 0.5], ["W", "2d", 0, 0.5, 0.5], ["O", "4h", 0, 0.2623, 0.5], ["O", "4i", 0.2496, 0, 0.04], ["O", "4i", 0.2832, 0, 0.5416]], "relaxed_in": "r²SCAN+U (U = 3 eV on W)", "starting_structure": "a calculated one from the Alexandria database"}, "values": {"neel_temperature_K": null, "mean_field_temperature_K": null, "curie_weiss_temperature_K": -94, "model_keeps_the_order": false, "magnon_bandwidth_meV": null, "mean_spins_with_what_they_induce_μB": {"W": 1.0}, "chief_couplings": [{"pair": "W–W", "distance_Å": 5.94, "neighbours": 4, "spins": "opposed", "J_meV": 0.13}, {"pair": "W–W", "distance_Å": 6.0, "neighbours": 4, "spins": "opposed", "J_meV": -6.11}, {"pair": "W–W", "distance_Å": 8.5, "neighbours": 2, "spins": "parallel", "J_meV": -0.14}]}, "ground_state": {"method": "r²SCAN+U", "program": "dft", "energy_above_hull_meV_per_atom": 0, "magnetic_order": "antiferromagnetic"}, "notes_on_the_results": {"notes": ["They are fitted to E = −Σ J e·e over pairs of unit vectors, so a positive J favours parallel spins. There are 6 couplings, out to 8.5 Å, which take in those of longer bonds. Of the couplings, 3 are too small to tell from none, and taken as none. The fit misses the energies by 0.13 meV per spin, where those energies span 25 meV per spin.", "All of one atom's couplings add up to: W +23.6 meV. In such a sum each counts as positive where it favours this order. In the model, parallel spins lie 24 meV per spin above this order, with the structure held.", "Cooled in UppASD, the model ends in another collinear order, 0.52 meV per spin below this order. That gain is 4.2% of the cooled state's energy. In that state the W–W pairs at 5.94 Å that are opposed in this order have a mean cosine of +1.00.", "In a classical Monte Carlo (UppASD) the cooled state orders at 53 K, against 95 K in mean field. Since that state isn't the collinear order that was calculated, neither of its temperatures is given as a value.", "The remaining notes are on the crystal's structure and ground state.", "The lowest calculated mixture of competing phases rests on the fitted energy of W, with which that metal's compounds are usually off by 0.1 eV for each of its atoms, and seldom by over 0.3. Alloys and other metal-rich compounds of W are left out in r²SCAN+U, and one of them might lower the mixture."]}, "run_times": {"this_property": ["r²SCAN+U single point, 17 runs (spin-polarised): from 10 s (20 atoms, 36 k-points) to 44 s (40 atoms, 16 k-points) on 16 vCPUs (AMD EPYC), summing to 7.2 min.", "UppASD, classical Heisenberg Monte Carlo temperature scan with the model's ground state (2 spins and 10 couplings per cell, supercells of some thousands of spins): 35 s on 16 vCPUs (AMD EPYC).", "Together these used 2.1 vCPU-hours."]}}